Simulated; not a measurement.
{"reaction": "BBr3(py) → BBr3 + pyridine", "what": "Loss of py from tribromo(pyridine)boron as a neutral molecule, in the gas", "ligands": {"py": "pyridine"}, "about": "Each species is calculated as one uncharged molecule in vacuum, in its lowest form found, whatever its form in a real solid, liquid or vapour. Molecules are chosen to fill series, and some have never been made.", "series": ["Loss of py from MBr3(py) as a neutral molecule, in the gas", "Loss of L from BBr3L as a neutral molecule, in the gas", "Loss of py from B(py)Z3 as a neutral molecule, in the gas"], "method": {"program": "The DFT code, in Gaussian basis sets, with all electrons and scalar relativity (X2C).", "structures": "Shapes, conformers and spins were searched with the learned potential OrbMol-v2. The lowest few of each spin were then relaxed in PBE0-D3(BJ), which also gave the harmonic vibrations. That used x2c-TZVPPall on C and H, and the energies' basis on other atoms.", "energies": "Single points on those structures, each with a search for lower electronic states, in x2c-TZVPPall (quadruple zeta from K on) with added diffuse functions, and with no counterpoise correction. Open shells are unrestricted, and so is a singlet where that lowers it. Each species has the spin that is lowest in ωB97M-V, which is the main method. ωB97M(2) is a double hybrid.", "CCSD(T)": "On restricted Hartree–Fock orbitals, in x2c-TZVPPall, plus MP2's change on going to x2c-QZVPPall with added diffuse functions. Hf to Hg instead have cc-pwCVTZ-PP and cc-pwCVQZ-PP, with core potentials. The valence is correlated, with any shells just under it, and the rest is frozen. It isn't extrapolated to a complete basis.", "thermal_terms": "An ideal gas at 1 bar, of rigid rotors with PBE0-D3(BJ)'s unscaled harmonic vibrations. The entropy of modes under about 100 cm⁻¹ is damped by Grimme's formula. Only one conformer counts, so entropies and free energies of floppy molecules are rough. All the methods share these terms, and the spin–orbit shift.", "charges_and_bond_orders": "Intrinsic charges and spin populations come from the DFT code's own form of intrinsic atomic orbitals, and bond orders are Wiberg–Mayer indices in similar orbitals.", "spin_orbit_coupling": "Only degenerate radicals' first-order lowering is counted, from their PBE0 orbitals, or for a free atom from the DFT code's built-in PBE atom."}, "check_against_measurements": "On 25 measured binding enthalpies of neutral ligands (mostly CO on transition metals, and amines and ethers on group 13), ωB97M-V is off by a mean of 13 kJ/mol (12%), and misses the marks that were set beforehand. Its changes between like molecules are 52% off, and 23 of the 27 clear ones have the right sign. The other methods' mean errors are PBE0-D3(BJ) 14% (a miss), r²SCAN-D4 17% (a miss), ωB97M(2) 27% (a miss), CCSD(T) 9.9% on 18. CCSD(T)'s leaves out 2 cases with a free Cu atom or opposed spins, withheld by a rule made after this check showed that such values can be far off.", "check_of_the_search": "Of 139 random reactions that were searched again, with 2.5 times the effort and other random starts, 0 of 263 species and 2 of 32 saddles came out over 4 kJ/mol lower. The largest fall in a barrier was 41 kJ/mol (13%). The reaction enthalpies moved by a mean of 0.1 kJ/mol (0.04%). That leaves out 1 whose repeat hadn't ended.", "products_less_reactants": {"enthalpy_at_298_K_kJ_per_mol": {"ωB97M-V": 122.2, "PBE0-D3(BJ)": 125.9, "r²SCAN-D4": 116.7, "ωB97M(2)": 126.3, "CCSD(T)": 125.6}, "agreement": "The 5 values agree on its sign. They span 10 kJ/mol, or 8% of ωB97M-V's.", "its_parts_kJ_per_mol": {"ωB97M-V electronic energy": 131.0, "spin–orbit shift": 0.0, "PBE0-D3(BJ) zero-point energy": -8.7, "heating to 298 K": 0.0}, "PBE0-D3(BJ)_entropy_at_298_K_J_per_mol_K": 176, "ωB97M-V_Gibbs_energy_at_1_bar_kJ_per_mol": {"298 K": 70, "500 K": 33, "700 K": -4}, "D3(BJ)_dispersion's_part_of_PBE0's_value_kJ_per_mol": 20.3}, "the_broken_bond_in_PBE0-D3(BJ)": {"ligand": "py", "distances_Å": {"B–N": 1.601}, "bond_order": 0.75, "relaxed_force_constant_N_per_m": 227, "ligand's_intrinsic_charge_e": 0.5, "ligand's_Bader_charge_e": 0.05, "electronic_energy_to_part_the_unrelaxed_fragments_kJ_per_mol": 254, "their_relaxation_afterwards_kJ_per_mol": {"the rest": -115, "the ligand": -4}}, "ceilings_on_the_rate": {"method": "A rough ceiling, as no path was searched: the equilibrium constant, times the rate at which the two products would rejoin if every collision of hard spheres 5 Å across did so, and at most kT/h. A barrier to rejoining, a change of spin or the need to line up makes the real rate lower, perhaps by powers of ten. It's the forward rate alone, in the high-pressure limit, so a small molecule at a reactor's pressure can be far slower, and a surface far faster. The rates aren't checked against measurements, and an error of 10 kJ/mol changes one 8-fold at 300 °C. The methods share their entropies, whose error can be tenfold too, and isn't in the spread.", "200 °C": {"log10_of_the_rate_per_s": {"ωB97M-V": 5.6, "PBE0-D3(BJ)": 5.1, "r²SCAN-D4": 6.2, "ωB97M(2)": 5.1, "CCSD(T)": 5.2}, "spread_across_methods_in_powers_of_ten": 1.1, "in_ωB97M-V": {"set_by": "the products' parting", "ΔH_kJ_per_mol": 120, "log10_of_the_prefactor_of_exp(−ΔH/RT)_per_s": 18.8}}, "300 °C": {"log10_of_the_rate_per_s": {"ωB97M-V": 7.9, "PBE0-D3(BJ)": 7.6, "r²SCAN-D4": 8.4, "ωB97M(2)": 7.5, "CCSD(T)": 7.6}, "spread_across_methods_in_powers_of_ten": 0.9, "in_ωB97M-V": {"set_by": "the products' parting", "ΔH_kJ_per_mol": 119, "log10_of_the_prefactor_of_exp(−ΔH/RT)_per_s": 18.7}}, "400 °C": {"log10_of_the_rate_per_s": {"ωB97M-V": 9.6, "PBE0-D3(BJ)": 9.3, "r²SCAN-D4": 10.0, "ωB97M(2)": 9.2, "CCSD(T)": 9.3}, "spread_across_methods_in_powers_of_ten": 0.7, "in_ωB97M-V": {"set_by": "the products' parting", "ΔH_kJ_per_mol": 117, "log10_of_the_prefactor_of_exp(−ΔH/RT)_per_s": 18.6}}}, "species": [{"species": "BBr3(py)", "name": "tribromo(pyridine)boron", "formula": "C5H5BBr3N", "spin": "singlet", "starts_relaxed": {"by the learned potential": 32, "by DFT, until clearly higher": 2}, "in_PBE0-D3(BJ)": {"bonds_to_the_centre": [{"ligand": "Br", "count": 2, "distances_Å": {"B–Br": 2.004}, "bond_order": 0.97, "relaxed_force_constant_N_per_m": 183, "ligand's_intrinsic_charge_e": -0.17}, {"ligand": "Br", "count": 1, "distances_Å": {"B–Br": 1.993}, "bond_order": 0.99, "relaxed_force_constant_N_per_m": 193, "ligand's_intrinsic_charge_e": -0.15}, {"ligand": "py", "count": 1, "distances_Å": {"B–N": 1.601}, "bond_order": 0.75, "relaxed_force_constant_N_per_m": 227, "ligand's_intrinsic_charge_e": 0.5}], "angles_degrees": {"Br–B–Br": [111, 112], "Br–B–N": [106, 111]}, "centre's_charge_e": {"intrinsic": -0.01, "Bader": 1.66}, "dipole_moment_D": 8.55, "highest_filled_level_eV": -7.12, "orbital_gap_eV": 4.38, "zero_point_energy_kJ_per_mol": 258.7, "entropy_at_298_K_J_per_mol_K": 430, "strongest_harmonic_infrared_bands_[cm⁻¹,km/mol]": [[674, 144], [705, 115], [725, 125], [768, 89], [1123, 83]], "atoms_Å": "B 0.000 0.000 0.000; Br -1.829 0.722 -0.386; Br 0.608 0.543 1.818; Br 1.329 0.557 -1.393; C -0.522 -2.090 -1.296; C -0.657 -3.442 -1.498; C -0.371 -4.313 -0.457; C 0.043 -3.790 0.754; C 0.159 -2.422 0.893; N -0.120 -1.593 -0.115; H -0.729 -1.359 -2.064; H -0.984 -3.802 -2.463; H -0.470 -5.382 -0.591; H 0.278 -4.426 1.596; H 0.476 -1.948 1.812"}}, {"species": "BBr3", "name": "boron tribromide", "formula": "BBr3", "spin": "singlet", "starts_relaxed": {"by the learned potential": 16, "by DFT, until clearly higher": 3}, "in_PBE0-D3(BJ)": {"bonds_to_the_centre": [{"ligand": "Br", "count": 3, "distances_Å": {"B–Br": 1.894}, "bond_order": 1.24, "relaxed_force_constant_N_per_m": 291, "ligand's_intrinsic_charge_e": 0.02}], "angles_degrees": {"Br–B–Br": [120]}, "centre's_charge_e": {"intrinsic": -0.05, "Bader": 1.67}, "dipole_moment_D": 0.0, "highest_filled_level_eV": -8.27, "orbital_gap_eV": 6.2, "zero_point_energy_kJ_per_mol": 15.8, "entropy_at_298_K_J_per_mol_K": 324, "strongest_harmonic_infrared_bands_[cm⁻¹,km/mol]": [[834, 570]], "atoms_Å": "B 0.000 0.000 0.000; Br 0.045 -1.893 -0.015; Br -1.156 0.911 1.192; Br 1.111 0.983 -1.178"}}, {"species": "pyridine", "name": "pyridine", "formula": "C5H5N", "smiles": "c1ccncc1", "spin": "singlet"}], "run_times": ["search over shapes, conformers and spins, with the learned potential OrbMol-v2, 3 runs (4 to 15 atoms): 12 to 118 s each on 4 vCPUs (AMD EPYC).", "PBE0-D3(BJ) relaxations and vibrations, in the DFT code (15 atoms): 623 s on 8 vCPUs (AMD EPYC).", "single points in four functionals, with PBE0's charges and bond orders, in the DFT code (15 atoms): 210 s on 8 vCPUs (AMD EPYC).", "PBE0-D3(BJ) relaxations and vibrations, in the DFT code, 2 runs (4 to 11 atoms): 23 to 361 s each on 4 vCPUs (AMD EPYC).", "single points in four functionals, with PBE0's charges and bond orders, in the DFT code, 2 runs (4 to 11 atoms): 44 to 73 s each on 4 vCPUs (AMD EPYC).", "CCSD(T) in a triple-zeta basis, and MP2 in a quadruple-zeta one, in the DFT code (15 atoms): 23 s on one H200.", "CCSD(T) in a triple-zeta basis, and MP2 in a quadruple-zeta one, in the DFT code (4 atoms): 27 s on 8 vCPUs (AMD EPYC).", "CCSD(T) in a triple-zeta basis, and MP2 in a quadruple-zeta one, in the DFT code (11 atoms): 17 s on 16 vCPUs (AMD EPYC).", "PBE0-D3(BJ) single points of the two unrelaxed fragments, in the DFT code (4 atoms): 11 s on 8 vCPUs (AMD EPYC)."]}